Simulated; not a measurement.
{"formula": "Rb2SnAs2", "space_group": "Ibam", "property": "effective masses", "method": {"name": "r²SCAN+rVV10 without spin–orbit coupling or phonons, as the bare bands' conductivity masses, averaged over each edge's carriers at 300 K", "program": "The DFT code and BoltzTraP2 26.3.1", "known_error": "In our tests against HSE06 with spin–orbit coupling, r²SCAN's mean masses were 8% off for the electrons of 12 semiconductors and 13% off for the holes of nine, which were mostly too light."}, "notes": ["A carrier's mass is the harmonic mean over directions.", "The distance to the next band is the least at one k-point, among the states within 0.1 eV of the edge.", "Coordinates of k are in the reciprocal axes of the conventional cell.", "The remaining notes are on the crystal's structure and ground state.", "The gap in r²SCAN+rVV10 is typically 20 to 30% too narrow, by our tests."], "values": {"electron_mass_mₑ": 0.24, "electron_masses_by_direction_mₑ": {"along c": 0.19, "along a": 0.28, "along b": 0.29}, "electron_density_of_states_mass_mₑ": 0.23, "effective_density_of_conduction_states_at_300_K_per_cm3": 2.8e+18, "conduction_bottom_at": "Γ", "distance_to_the_next_conduction_band_eV": 0.63, "hole_mass_mₑ": 1.3, "hole_masses_by_direction_mₑ": {"along c": 0.76, "along b": 1.4, "along a": 3.8}, "hole_density_of_states_mass_mₑ": 1.4, "effective_density_of_valence_states_at_300_K_per_cm3": 4.3e+19, "valence_top_at": "zone-boundary point k = (0, 1, 0)", "distance_to_the_next_valence_band_eV": 0.28}, "structure": {"cell": {"a": 7.422, "b": 14.014, "c": 6.904}, "sites": [["Rb", "8j", 0.1599, 0.3548, 0], ["Sn", "4a", 0, 0, 0.25], ["As", "8j", 0.1826, 0.104, 0]], "relaxed_in": "r²SCAN+rVV10", "starting_structure": "a measured one from the Crystallography Open Database"}, "ground_state": {"method": "r²SCAN+rVV10", "program": "dft", "energy_above_hull_meV_per_atom": 0, "magnetic_order": "none"}, "run_times": {"this_property": ["r²SCAN+rVV10 single point with band energies (10 atoms, 32 k-points, bands at 32 k-points): 14 s on 4 vCPUs (AMD EPYC).", "r²SCAN+rVV10 single point with band energies, 5 runs (10 atoms, 32 k-points): from 15 s (bands at 320 k-points) to 23 s (bands at 262 k-points) on 16 vCPUs (AMD EPYC), summing to 96 s.", "BoltzTraP2, band interpolation and Boltzmann transport (10 atoms, 5 bands, 621 irreducible k-points): 16 s on 4 vCPUs (AMD EPYC).", "Together these used 28 vCPU-minutes."]}}